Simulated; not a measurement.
{"formula": "Cu2MoO4", "space_group": "Fddd", "property": "orbital make-up of the electronic states", "method": {"name": "r²SCAN, with Löwdin's projections of the states", "program": "our DFT code", "known_error": "In our tests on 61 crystals, our DFT code and VASP agreed within 0.05 eV on a centre and 1 point on a share nine times in ten, but another choice of orbitals often changes a share by 10 to 60% of itself, and typically moves a centre by 0.1 eV, or by 0.3 for an early metal's d and 0.7 for a metal's p."}, "notes": ["Our DFT code projects the states on free atoms' orbitals, made orthogonal by Löwdin's method, and our own script averages over energy, so counts and shares are approximate.", "A shell's centre is the mean energy of the middle 80% of its filled states, over all its element's atoms, and its marks are the means around their 10% and 90% points. Its count includes its share of the bonds, so a formally empty shell has one too.", "What a shell has below the lowest energy that is counted, as in the 2s bands of N, O and F, is left out, so its count can be short.", "Energies are from the valence-band top, and states are counted down to −12 eV. A shell may have gaps between its marks, so its centre is a mean and needn't be a level. Weight in a distant band can pull a mark far out, and the centre too.", "The shares of the highest filled and the lowest empty state are means over any states that are degenerate with them. Those within 0.3 eV can differ, since a flatter band nearby can outweigh that state.", "The rest of the states lies in shells that aren't named, such as most elements' outer s, or in no orbital, as between the atoms. Most metals' empty p shells aren't projected on, so their neighbours' counts and shares take in part of that weight.", "The remaining notes are on the crystal's structure and ground state.", "r²SCAN binds monovalent Cu in oxides too weakly against divalent Cu and the metal, by about 0.1 eV for each Cu atom in our test against measurement. So it makes Cu₂O unstable against CuO and Cu, though the real one is stable.", "r²SCAN puts Cu's and Ag's filled d levels too high, so such a compound's gap is typically 0.8 to 1.5 eV too narrow, and can close."], "caution": "The crystal's structure or ground state is in some doubt; see the notes after the results.", "structure": {"origin_choice": 2, "cell": {"a": 8.917, "b": 9.26, "c": 9.949}, "sites": [["Cu", "16g", 0.125, 0.125, 0.4927], ["Mo", "8a", 0.125, 0.125, 0.125], ["O", "32h", -0.0133, 0.267, 0.4833]], "relaxed_in": "r²SCAN", "starting_structure": "a calculated one from the Open Quantum Materials Database"}, "values": {"filled_shells": {"Cu 3d": {"electrons_per_atom": 9.6, "centre_eV": -1.52, "lower_mark_eV": -3.5, "upper_mark_eV": -0.8}, "Mo 4d": {"electrons_per_atom": 3.5, "centre_eV": -6.19, "lower_mark_eV": -7.6, "upper_mark_eV": -2.4}, "O 2p": {"electrons_per_atom": 4.9, "centre_eV": -5.01, "lower_mark_eV": -7.2, "upper_mark_eV": -2.7}}, "shares_within_0.3_eV_of_the_valence_band_top_percent": {"Cu 3d": 70, "O 2p": 16, "Mo 4d": 2, "the rest": 12}, "shares_within_0.3_eV_of_the_conduction_band_bottom_percent": {"Mo 4d": 50, "O 2p": 27, "Cu 3d": 5, "the rest": 18}, "shares_of_the_highest_filled_state_percent": {"Cu 3d": 69, "O 2p": 18, "the rest": 13}, "shares_of_the_lowest_empty_state_percent": {"Mo 4d": 52, "O 2p": 23, "Cu 3d": 4, "the rest": 20}}, "ground_state": {"method": "r²SCAN", "program": "our DFT code", "energy_above_hull_meV_per_atom": 52, "magnetic_order": "none"}, "notes_on_the_results": {"notes": ["The remaining notes are on the crystal's structure and ground state.", "The crystal's relaxation moved far from the starting structure."]}, "run_times": {"this_property": ["Our DFT code, r²SCAN single point with density of states (14 atoms, 5×5×5 k-mesh, 11×11×11 k-mesh for the density of states): 19 s on 16 vCPUs (AMD EPYC)."]}}